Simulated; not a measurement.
{"formula": "Sr2Ir3PdSi4", "space_group": "P-4m2", "property": "plasma frequency and Fermi velocity", "method": {"name": "r²SCAN", "program": "The DFT code and BoltzTraP2 26.3.1", "known_error": "In our tests on 28 metals, its plasma frequencies missed the measured ones by 13% in the median and were mostly too high, most of all in the magnets Fe and FeSn, at 1.7 and 2.6 times the measured."}, "notes": ["BoltzTraP2 interpolated the bands from 720 irreducible k-points. The sums over the Fermi surface are at 300 K, without spin–orbit coupling. The plasma frequency is Drude's, unscreened. All electrons are taken to have one mean free path λ, which isn't calculated. Correlations that make electrons heavier are left out."], "values": {"plasma_frequency_eV": 3.85, "rms_fermi_velocity_1e5_m_per_s": 4.06, "resistivity_times_mean_free_path_1e-16_ohm_m2": 14.7, "lowest_plasma_frequency_eV": 1.84, "highest_plasma_frequency_eV": 4.53, "resistivity_times_mean_free_path_along_best_axis_1e-16_ohm_m2": 10.9, "resistivity_times_mean_free_path_along_worst_axis_1e-16_ohm_m2": 51.9}, "structure": {"cell": {"a": 4.236, "c": 9.923}, "sites": [["Sr", "2g", 0, 0.5, 0.2538], ["Ir", "1a", 0, 0, 0], ["Ir", "2g", 0, 0.5, 0.6244], ["Pd", "1b", 0.5, 0.5, 0], ["Si", "1c", 0.5, 0.5, 0.5], ["Si", "1d", 0, 0, 0.5], ["Si", "2g", 0, 0.5, 0.8732]], "relaxed_in": "r²SCAN", "starting_structure": "a calculated one from the Alexandria database"}, "ground_state": {"method": "r²SCAN", "program": "dft", "energy_above_hull_meV_per_atom": 84, "magnetic_order": "none"}, "notes_on_the_results": {"notes": ["The plasma frequency is 4.53 eV in the ab plane and 1.84 along c, with a root mean square of 3.85. On their own k-mesh, these sums have 0.61 states per eV and atom at the Fermi level.", "The resistivity times λ is 10.9 × 10⁻¹⁶ Ω m² in the ab plane and 51.9 along c, with a harmonic mean of 14.7."]}, "run_times": {"this_property": ["r²SCAN single point with band energies (10 atoms, 256 k-points, bands at 50 k-points): 26 s on 4 vCPUs (AMD EPYC).", "r²SCAN single point with band energies, 6 runs (10 atoms, 256 k-points): from 12 s (bands at 126 k-points) to 27 s (bands at 320 k-points) on 16 vCPUs (AMD EPYC), summing to 2.0 min.", "BoltzTraP2, band interpolation and Boltzmann transport, 4 runs (10 atoms, 8 bands): from 4 s (50 irreducible k-points) to 9 s (720 irreducible k-points) on 4 vCPUs (AMD EPYC), summing to 26 s.", "Together these used 35 vCPU-minutes."]}}